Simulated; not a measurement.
{"formula": "FePt8Ga2", "space_group": "C2/m", "property": "plasma frequency and Fermi velocity", "method": {"name": "r²SCAN", "program": "The DFT code and BoltzTraP2 26.3.1", "known_error": "In our tests on 28 metals, its plasma frequencies missed the measured ones by 13% in the median and were mostly too high, most of all in the magnets Fe and FeSn, at 1.7 and 2.6 times the measured."}, "notes": ["BoltzTraP2 interpolated the bands from 7352 irreducible k-points. The sums over the Fermi surface are at 300 K, without spin–orbit coupling. The plasma frequency is Drude's, unscreened. All electrons are taken to have one mean free path λ, which isn't calculated. Correlations that make electrons heavier are left out.", "These are the figures of the magnetic order that is given, and can change much with that order.", "The remaining notes are on the crystal's structure and ground state.", "r²SCAN puts the magnetic metals Cr, Fe and Co too low in energy beside many of their compounds, so one that has been made can seem unstable, most of all where that element is among its competing phases.", "r²SCAN can give a metal moments that are too large, or that the real one lacks, and can choose the wrong order."], "values": {"plasma_frequency_eV": 3.33, "rms_fermi_velocity_1e5_m_per_s": 2.95, "resistivity_times_mean_free_path_1e-16_ohm_m2": 15.7, "lowest_plasma_frequency_eV": 2.98, "highest_plasma_frequency_eV": 3.66, "resistivity_times_mean_free_path_along_best_axis_1e-16_ohm_m2": 13.7, "resistivity_times_mean_free_path_along_worst_axis_1e-16_ohm_m2": 20.9, "spin_polarisation_of_current_percent": 37}, "structure": {"cell": {"a": 14.001, "b": 4, "c": 6.181, "beta": 108.31}, "sites": [["Fe", "2a", 0, 0, 0], ["Pt", "4i", 0.0957, 0, 0.4573], ["Pt", "4i", 0.1757, 0, 0.9322], ["Pt", "4i", 0.3496, 0, 0.7825], ["Pt", "4i", 0.4577, 0, 0.2646], ["Ga", "4i", 0.2841, 0, 0.3443]], "relaxed_in": "r²SCAN", "starting_structure": "a calculated one from the Alexandria database"}, "ground_state": {"method": "r²SCAN", "program": "dft", "energy_above_hull_meV_per_atom": 87, "magnetic_order": "ferromagnetic"}, "notes_on_the_results": {"notes": ["The plasma frequency is 3.66 eV at 19° from [10−1], 3.31 along b and 2.98 at 25° from [101], with a root mean square of 3.33.", "The resistivity times λ is 13.7 × 10⁻¹⁶ Ω m² along b, 14.3 at 20° from [10−1] and 20.9 at 23° from [101], with a harmonic mean of 15.7.", "The mean plasma frequency is 2.75 eV for the majority spin and 1.87 eV for the minority spin, which add in squares. In these sums the two spins have 0.31 and 0.42 states per eV and atom, with root-mean-square velocities of 3.74 and 2.18 × 10⁵ m/s. With one relaxation time, the current's spin polarisation is 37%, in favour of the majority spin."]}, "run_times": {"this_property": ["r²SCAN single point with band energies, 30 runs (11 atoms, 640 k-points, spin-polarised): from 41 s (bands at 455 k-points) to 1.9 min (bands at 320 k-points) on 16 vCPUs, summing to 34 min.", "BoltzTraP2, band interpolation and Boltzmann transport, 4 runs (11 atoms, 13 bands): from 6 s (128 irreducible k-points) to 42 s (2,731 irreducible k-points) on 4 vCPUs (AMD EPYC), summing to 69 s.", "BoltzTraP2, band interpolation and Boltzmann transport (11 atoms, 13 bands, 7,352 irreducible k-points): 2.5 min on 32 vCPUs (AMD EPYC).", "Together these used 10 vCPU-hours."]}}